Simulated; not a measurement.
{"formula": "Sr2CuIrO6", "space_group": "I4/m", "property": "relaxed structure and formation energy", "method": {"name": "r²SCAN", "program": "dft", "known_error": "On oxides and halides in our tests, it missed measured formation enthalpies by 0.07 eV per atom and volumes by 1% on average. Its competing phases and elements may have used any of our builds. Put on one zero, their energies agreed within 0.13 meV per atom in nine of ten, but about one magnetic run in fifty ended in another state."}, "notes": ["A learned potential took the relaxation's first steps, and DFT finished it. No distortion of lower symmetry was looked for, except any that an order of spins or orbitals brings, so the crystal may be unstable against one.", "The values with spin–orbit coupling rest on a further run, with no atom moved and the spins started along c. All the others leave it out.", "The hull is built from a list of measured and predicted phases of these elements, in the same method. Most of those were relaxed by a learned potential and then loosely by DFT, which in a few left the potential's cell as it was.", "In our tests the cohesive energies of 22 transition metals missed by 0.4 eV per atom on average, and a compound carries its elements' errors in proportion.", "A label such as O1 counts that element's sites, in the structure's order.", "The formation energy is relative to fcc Sr (ferromagnetic in r²SCAN, unlike the real metal; the moments lower that metal by about 8 meV per Sr atom), fcc Cu, fcc Ir and O₂ molecules.", "Our list of phases has no other structure of this formula, so none was compared.", "Its gap is called direct or indirect in the zone of the magnetic cell, which is twice as large as the crystal's primitive cell and folds its bands.", "The magnetic orders were compared without spin–orbit coupling, which is strong on Ir, and can change which is lowest.", "r²SCAN can choose the wrong magnetic order, or give one to a crystal that really has none."], "caution": "Some of these results are doubtful; see the notes after them.", "structure": {"cell": {"a": 5.352, "c": 8.562}, "sites": [["Sr", "4d", 0, 0.5, 0.25], ["Cu", "2a", 0, 0, 0], ["Ir", "2b", 0, 0, 0.5], ["O", "4e", 0, 0, 0.2735], ["O", "8h", 0.196, 0.3059, 0]], "relaxed_in": "r²SCAN", "before_relaxation": {"source": "a calculated one, made by putting other elements into a structure from the Materials Project or the Crystallography Open Database and relaxing it with the learned potential PET-OMat", "space_group": "I4/m", "cell": {"a": 5.357, "c": 8.831}, "sites": [["Sr", "4d", 0, 0.5, 0.25], ["Cu", "2a", 0, 0, 0], ["Ir", "2b", 0, 0, 0.5], ["O", "4e", 0, 0, 0.2765], ["O", "8h", 0.1848, 0.315, 0]]}}, "values": {"formation_energy_eV_per_atom": -1.815, "energy_above_hull_meV_per_atom": 0, "cohesive_energy_eV_per_atom": 4.98, "band_gap_eV": 0.55, "gap_is_direct": false, "least_direct_gap_eV": 0.65, "density_g_per_cm3": 7.14, "volume_Å3_per_atom": 12.26, "magnetic_order": "antiferromagnetic", "kind_of_order_is_decided_in_this_method": true, "net_moment_μB_per_formula_unit": 0.0, "formation_energy_with_spin_orbit_eV_per_atom": -1.824, "band_gap_with_spin_orbit_eV": 0.54, "dimensions_of_bonding": 3, "is_polar": false, "nearest_neighbours_Å": {"Ir–O": 1.93, "Cu–O": 1.94, "Sr–O": 2.6}, "neighbours": {"Sr": "12 O (4 at 2.60, 4 at 2.68 and 4 at 3.15 Å) [distorted SrO₁₂ cuboctahedron]", "Cu": "6 O (4 at 1.94 and 2 at 2.34 Å) [CuO₆ octahedron, uneven bonds]", "Ir": "6 O (4 at 1.93 and 2 at 1.94 Å) [IrO₆ octahedron]", "O1": "1 Ir at 1.94 Å, 1 Cu at 2.34 Å (Ir–O–Cu 180°) and 4 Sr at 2.68 Å", "O2": "1 Ir at 1.93 Å, 1 Cu at 1.94 Å (Ir–O–Cu 155°) and 4 Sr (2 at 2.60 and 2 at 3.15 Å)"}, "shortest_distances_of_other_pairs_Å": {"Sr–Cu": 3.43, "Sr–Ir": 3.43, "Sr–Sr": 3.78, "Cu–Ir": 3.78}, "lowest_mixture_of_other_formulas": [{"formula": "Sr2Ir2O7", "space_group": "Imma", "share_of_atoms": 0.367, "formation_energy_eV_per_atom": -1.775, "structure_is_by_analogy": true}, {"formula": "Sr3IrO6", "space_group": "P1", "share_of_atoms": 0.333, "formation_energy_eV_per_atom": -2.306, "structure_is_by_analogy": true}, {"formula": "SrCu2O4", "space_group": "I4_1/a", "share_of_atoms": 0.233, "formation_energy_eV_per_atom": -1.467, "structure_is_by_analogy": true}, {"formula": "CuO", "space_group": "C2/c", "share_of_atoms": 0.067, "formation_energy_eV_per_atom": -0.771, "structure_is_from": "the Materials Project"}], "energy_above_that_mixture_meV_per_atom": -2}, "notes_on_the_results": {"notes": ["Through its 12 O, Sr shares faces with 6 Sr, 4 Cu and 4 Ir, and corners with 12 Sr. Through its 6 O, Cu shares faces with 8 Sr, and corners with 6 Ir. Through its 6 O, Ir shares faces with 8 Sr, and corners with 6 Cu.", "In its magnetic order, a distortion shifts atoms by up to 0.04 Å, which is averaged out in the structure that is given.", "Without a U, the gap in r²SCAN of a compound with moments on an open d shell can be several times too narrow."]}, "run_times": {"relaxation_and_ground_state": ["The learned potential PET-MAD, first guess at the structure, which DFT may not use (10 atoms): 13 s on 4 vCPUs (AMD EPYC).", "r²SCAN single point, 4 runs (10 atoms): from 8 s (75 k-points, spin-polarised) to 13 s (6×6×6 k-mesh, light settings) on 4 vCPUs (AMD EPYC), summing to 44 s.", "r²SCAN single point, 9 runs (spin-polarised): from 6 s (20 atoms, 108 k-points, light settings) to 80 s (20 atoms, 256 k-points) on 16 vCPUs (AMD EPYC), summing to 3.3 min.", "r²SCAN relaxation, 3 runs (spin-polarised): from 19 s (10 atoms, 300 k-points, 9 steps) to 58 s (20 atoms, 90 k-points, 6 steps) on 16 vCPUs (AMD EPYC), summing to 1.7 min.", "r²SCAN single point with band energies, 4 runs (20 atoms, spin-polarised): from 26 s (60 k-points, bands at 13 k-points) to 2.7 min (256 k-points, bands at 66 k-points) on 16 vCPUs (AMD EPYC), summing to 6.5 min.", "r²SCAN+SOC single point with band energies (20 atoms, 60 k-points, bands at 13 k-points): 4.5 min on 16 vCPUs (AMD EPYC).", "Together these used 4.3 vCPU-hours."]}}